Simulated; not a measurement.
{"formula": "Hf3TiN", "space_group": "C2/m", "property": "plasma frequency and Fermi velocity", "method": {"name": "r²SCAN", "program": "The DFT code and BoltzTraP2 26.3.1", "known_error": "In our tests on 28 metals, its plasma frequencies missed the measured ones by 13% in the median and were mostly too high, most of all in the magnets Fe and FeSn, at 1.7 and 2.6 times the measured."}, "notes": ["BoltzTraP2 interpolated the bands from 2552 irreducible k-points. The sums over the Fermi surface are at 300 K, without spin–orbit coupling. The plasma frequency is Drude's, unscreened. All electrons are taken to have one mean free path λ, which isn't calculated. Correlations that make electrons heavier are left out."], "structure": {"cell": {"a": 7.312, "b": 9.829, "c": 5.978, "beta": 124.88}, "sites": [["Hf", "4i", 0.0684, 0, 0.3041], ["Hf", "8j", 0.2487, 0.2266, 0.7511], ["Ti", "4i", 0.4387, 0, 0.1839], ["N", "4i", 0.2558, 0, 0.7565]], "relaxed_in": "r²SCAN", "starting_structure": "a calculated one from the Alexandria database"}, "values": {"plasma_frequency_eV": 2.79, "rms_fermi_velocity_1e5_m_per_s": 2.33, "resistivity_times_mean_free_path_1e-16_ohm_m2": 16.4, "lowest_plasma_frequency_eV": 2.67, "highest_plasma_frequency_eV": 2.97, "resistivity_times_mean_free_path_along_best_axis_1e-16_ohm_m2": 15.5, "resistivity_times_mean_free_path_along_worst_axis_1e-16_ohm_m2": 17.3}, "ground_state": {"method": "r²SCAN", "program": "dft", "energy_above_hull_meV_per_atom": 90, "magnetic_order": "none"}, "notes_on_the_results": {"notes": ["The plasma frequency is 2.97 eV at 15° from the normal to the bc plane, 2.73 along b and 2.67 at 15° from c, with a root mean square of 2.79. On their own k-mesh, these sums have 0.97 states per eV and atom at the Fermi level.", "The resistivity times λ is 15.5 × 10⁻¹⁶ Ω m² at 2° from the normal to the bc plane, 16.5 along b and 17.3 at 2° from c, with a harmonic mean of 16.4."]}, "run_times": {"this_property": ["r²SCAN single point with band energies, 8 runs (10 atoms, 256 k-points): from 17 s (bands at 150 k-points) to 52 s (bands at 1,276 k-points) on 16 vCPUs (AMD EPYC), summing to 4.2 min.", "BoltzTraP2, band interpolation and Boltzmann transport, 4 runs (10 atoms, 7 bands): from 5 s (150 irreducible k-points) to 50 s (2,552 irreducible k-points) on 4 vCPUs (AMD EPYC), summing to 70 s.", "Together these used 71 vCPU-minutes."]}}